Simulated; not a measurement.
{"formula": "InP", "space_group": "F-43m", "property": "point defect", "of": {"defect": "B on In's site"}, "method": {"name": "r²SCAN+rVV10 supercell at one k-point, searched from several starting structures in PBEsol, corrected for its size, and set against HSE06's band edges, with the energies of the states that are stable or nearly so from a larger supercell of 128 atoms", "program": "VASP 6.6.1, with our DFT code for the band edges and the permittivity, and pydefect 0.10.1 for the correction", "known_error": "This sort of defect wasn't checked systematically, but donors' levels deeper than 0.1 eV were 0.4 eV from measured ones on average, and anion vacancies' 0.6 eV; formation energies were 0.5 eV off for Schottky and Frenkel pairs, nearly all in halides, and a like calculation of neutral oxygen vacancies was 0.8 eV off; those tests had no larger supercell."}, "notes": ["Charges from +2 to −4 were calculated, in a supercell of 54 atoms whose images lie 12.5 Å apart. There, at one mean-value k-point, away from Γ, VASP relaxed 28 defect structures with PBEsol, and then, with r²SCAN+rVV10, the best at each charge that the defect held. A relaxation stops, often at its first step in the second functional, once it is predicted to gain under 4 meV more in the first or 8 meV in the second, and that gain is counted. One that runs out of steps may have up to 50 meV left. The size correction (after Kumagai and Oba) uses a static permittivity of 12.5.", "An electron that might trap itself beside it wasn't sought. Only the nearest neighbours are listed, so longer bonds may be left out."], "caution": "Some of these results are doubtful; see the notes after them.", "structure": {"cell": {"a": 5.886}, "sites": [["In", "4a", 0, 0, 0], ["P", "4c", 0.25, 0.25, 0.25]], "relaxed_in": "r²SCAN+rVV10", "starting_structure": "a measured one from the Crystallography Open Database"}, "values": {"host_band_gap_eV": 1.42, "stable_charges": [0], "transition_levels": [], "formation_energy_with_fermi_level_at_valence_band_top_eV": {"0": 2.02, "-1": 4.16}, "formation_energy_with_fermi_level_in_mid_gap_eV": 2.02, "growth_for_these_energies": {"favours_the_defect": "most", "chemical_potentials_from_elements_at_0_K_eV": {"B": -0.28, "In": 0.0}, "in_equilibrium_with": ["solid BP from the Materials Project"]}}, "ground_state": {"method": "r²SCAN+rVV10", "program": "our DFT code", "energy_above_hull_meV_per_atom": 0, "magnetic_order": "none"}, "notes_on_the_results": {"notes": ["Aligned by the mean electrostatic potential, HSE06's valence-band top lies 0.23 eV below r²SCAN+rVV10's, and its conduction-band bottom 0.12 eV above r²SCAN+rVV10's, whose gap is 1.07 eV with the supercell's settings. Unless it is said below, a deep level stays put while those edges move, so its depth changes by that edge's shift.", "With r²SCAN+rVV10, VASP also relaxed the states that are stable or nearly so in a larger supercell, of 128 atoms whose images lie 16.6 Å apart, and corrected them likewise. That changed their energies by −0.25 eV at 0. The results include those changes, while the structures and any other state's energy are the first cell's. Counting from the valence-band top, the first cell alone gave no level in the gap. A still larger cell might move the formation energy by up to as much again, either way.", "The defect is neutral at every Fermi level, with no level in the gap.", "At a charge of 0, it has 4 P at 2.10 Å, where In had 4 P at 2.55 Å.", "These numbers aren't settled, and are only for information. With the Fermi level at the valence-band top, the formation energy came out at 3.14 eV at a charge of +2.", "With the Fermi level at the valence-band top, the formation energy is 6.35 eV at a charge of −2, 9.10 eV at −3 and 11.65 eV at −4. By these runs those charges are never stable, and in a larger cell the defect may not keep them.", "The functionals r²SCAN+rVV10, HSE06 and DD-RSH-CAM agree that this defect stays neutral, with no donor or acceptor level. These results aren't independent: each hybrid starts from r²SCAN+rVV10's structures and spins and tries no other charge, and r²SCAN+rVV10 takes HSE06's band edges.", "Across a series of dopants on In's site in this crystal, r²SCAN+rVV10, HSE06 and DD-RSH-CAM mostly agree on the trend of the levels that all three give as values. Among 12 dopants, 31 pairs of those levels have the same charges and lie at least 5% of the gap apart in some functional, and all three put 28 of these pairs in the same order. That leaves out any level that one of them doesn't settle, on which they may agree less. On whether a dopant can turn positive, negative, both or neither anywhere in the gap, they agree for 19 of the 21 whose stable charges all three give.", "The remaining notes are on the crystal's structure and ground state.", "At its size, the gap in r²SCAN+rVV10 is typically 20 to 40% too narrow, by our tests, and can be under half the real one."]}, "run_times": {"this_property": ["Our DFT code, r²SCAN single point, 2 runs (2 atoms): 2 s (6×6×6 k-mesh) and 3 s (9×9×9 k-mesh) on 4 vCPUs (Intel Xeon).", "Our DFT code, r²SCAN single point with band energies, 3 runs (2 atoms): from 4 s (7×7×7 k-mesh, bands at 4 k-points) to 7 s (6×6×6 k-mesh, bands at 45 k-points) on 4 vCPUs, summing to 17 s.", "Our DFT code, HSE06 single point with band energies (2 atoms, 7×7×7 k-mesh, bands at 2 k-points): 11 s on 16 vCPUs (AMD EPYC).", "Our DFT code, r²SCAN DFPT Γ-point phonons, permittivity and Born charges with their ground state (2 atoms, 432 k-points, 2,000-point k-mesh for the density and further k-points of its own for the field's response): 14 s on 4 vCPUs (AMD EPYC).", "pydefect, finite-size charge corrections, 32 runs: 2 to 3 s each on 4 vCPUs (Intel Xeon), summing to 68 s.", "Its runs, timed or not, include those on the perfect crystal, and any on an element, but not those behind its hull of competing phases."]}}